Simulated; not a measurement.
{"formula": "C19H20O4", "space_group": "P1", "property": "effective masses", "method": {"name": "r²SCAN+rVV10 without spin–orbit coupling or phonons, as the bare bands' conductivity masses, averaged over each edge's carriers at 300 K", "program": "The DFT code and BoltzTraP2 26.3.1"}, "notes": ["A carrier's mass is the harmonic mean over directions.", "The distance to the next band is the least at one k-point, among the states within 0.1 eV of the edge.", "A density-of-states mass gives the effective density of states at 300 K, and can lie under the conductivity mass where a band isn't parabolic.", "Values are capped at 50 mₑ. A heavier mass is only rough, and the interpolation's noise can make it far too light.", "Coordinates of k are in the reciprocal axes of the conventional cell.", "The remaining notes are on the crystal's structure and ground state.", "In a crystal of molecules, the gap in r²SCAN+rVV10 was typically 35 to 45% narrower than by G₀W₀ in our tests."], "caution": "Some of these results are doubtful; see the notes after them.", "values": {"electron_mass_mₑ": 29, "electron_masses_by_direction_mₑ": {"at 2° from a": 14, "at 11° from the normal to the ab plane": 41, "at 11° from b": "over 50"}, "electron_density_of_states_mass_mₑ": 16, "effective_density_of_conduction_states_at_300_K_per_cm3": 1.6e+21, "conduction_bottom_at": "near k = (0.49, 0.12, −0.1)", "distance_to_the_next_conduction_band_eV": 0.05, "hole_mass_mₑ": 11, "hole_masses_by_direction_mₑ": {"at 7° from a": 5.8, "at 11° from the normal to the ab plane": 13, "at 5° from the normal to the ac plane": 39}, "hole_density_of_states_mass_mₑ": 10, "effective_density_of_valence_states_at_300_K_per_cm3": 8.3e+20, "valence_top_at": "near k = (0.49, 0.12, −0.1)", "distance_to_the_next_valence_band_eV": 0.01}, "structure": {"cell": {"a": 5.175, "b": 7.5, "c": 9.775, "alpha": 77.64, "beta": 83.5, "gamma": 87.7}, "sites": [["C", "1a", 0, 0, 0], ["C", "1a", -0.0138, 0.8994, 0.5497], ["C", "1a", -0.0084, 0.7274, 0.6373], ["C", "1a", 0.1326, 0.5612, 0.2819], ["C", "1a", 0.1482, 0.218, 0.4584], ["C", "1a", 0.1593, 0.7541, 0.1927], ["C", "1a", 0.1682, 0.0308, 0.5533], ["C", "1a", 0.1735, 0.4031, 0.2006], ["C", "1a", 0.1784, 0.6835, 0.7315], ["C", "1a", 0.1866, 0.2135, 0.2984], ["C", "1a", 0.3089, 0.5287, 0.397], ["C", "1a", 0.3171, 0.3643, 0.482], ["C", "1a", 0.3547, 0.9849, 0.6476], ["C", "1a", 0.359, 0.8132, 0.7364], ["C", "1a", 0.4302, 0.4185, 0.1101], ["C", "1a", 0.454, 0.1404, 0.258], ["C", "1a", 0.8115, 0.0619, 0.8924], ["C", "1a", 0.8447, 0.2583, 0.8135], ["C", "1a", 0.9755, 0.8043, 0.0801], ["H", "1a", 0.0363, 0.2779, 0.7537], ["H", "1a", 0.006, 0.7181, 0.002], ["H", "1a", 0.0216, 0.4102, 0.1304], ["H", "1a", 0.0443, 0.1223, 0.2769], ["H", "1a", 0.1239, 0.8459, 0.2659], ["H", "1a", 0.1837, 0.55, 0.801], ["H", "1a", 0.3594, 0.7769, 0.1449], ["H", "1a", 0.4195, 0.6424, 0.4111], ["H", "1a", 0.4356, 0.339, 0.5688], ["H", "1a", 0.5005, 0.0817, 0.6534], ["H", "1a", 0.5034, 0.7799, 0.8101], ["H", "1a", 0.6146, 0.0393, 0.947], ["H", "1a", 0.6976, 0.2968, 0.7402], ["H", "1a", 0.8231, 0.3517, 0.8856], ["H", "1a", 0.7725, 0.7842, 0.1254], ["H", "1a", 0.8355, 0.9672, 0.8204], ["H", "1a", 0.8366, 0.9323, 0.4786], ["H", "1a", 0.8477, 0.628, 0.633], ["H", "1a", 0.9302, 0.546, 0.3317], ["H", "1a", 0.9442, 0.264, 0.4753], ["O", "1a", 0.1634, 0.101, 0.0213], ["O", "1a", 0.5107, 0.5388, 0.0154], ["O", "1a", 0.5598, 0.9994, 0.3052], ["O", "1a", 0.5861, 0.2667, 0.152]], "relaxed_in": "r²SCAN+rVV10", "starting_structure": "a measured one from the Crystallography Open Database"}, "ground_state": {"method": "r²SCAN+rVV10", "program": "dft", "energy_above_hull_meV_per_atom": 170, "magnetic_order": "none"}, "notes_on_the_results": {"notes": ["Electrons, whose edge lies at a point near k = (0.49, 0.12, −0.1): 13.7 mₑ at 2° from a, 41.0 at 11° from the normal to the ab plane and 170 at 11° from b, with a harmonic mean of 29.1. Their density-of-states mass, with all bands and valleys, is 16.2 mₑ. At the edge's own wavevector, the next band lies 0.28 eV higher. Among the states within 0.1 eV of the edge, that vertical distance falls to about 0.05 eV.", "HSE06 puts the conduction bottom at Γ, so the electrons' masses may differ from these.", "HSE06 puts the valence top at zone-boundary point k = (0.5, 0, 0), so the holes' masses may differ from these.", "The remaining notes are on the crystal's structure and ground state.", "Its volume ends 8% smaller than in the measured structure from which it began. The calculation leaves out thermal and zero-point expansion."], "on_the_method": {"known_error": "We have no test on crystals of molecules or on bands as narrow as its electrons' and holes', whose masses depend strongly on the functional, and whose real carriers often hop as small polarons."}}, "run_times": {"this_property": ["r²SCAN+rVV10 single point with band energies, 5 runs (43 atoms, 30 k-points): from 9 s (bands at 1 k-point) to 50 s (bands at 320 k-points) on 16 vCPUs, summing to 2.7 min.", "BoltzTraP2, band interpolation and Boltzmann transport (43 atoms, 6 bands, 349 irreducible k-points): 3 s on 4 vCPUs (Intel Xeon).", "Together these used 43 vCPU-minutes."]}}